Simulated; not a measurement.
{"formula": "NaSr2LaSe4", "space_group": "P2/m", "property": "relaxed structure and formation energy", "method": {"name": "r²SCAN+rVV10", "program": "dft"}, "notes": ["A learned potential took the relaxation's first steps, and DFT finished it. No distortion of lower symmetry was looked for, except any that an order of spins or orbitals brings, so the crystal may be unstable against one.", "The hull is built from a list of measured and predicted phases of these elements, in the same method. Most of those were relaxed by a learned potential and then loosely by DFT, which in a few left the potential's cell as it was.", "A label such as Sr1 counts that element's sites, in the structure's order.", "Our list of phases has no other structure of this formula, so none was compared.", "The gap in r²SCAN+rVV10 is typically 20 to 30% too narrow, by our tests."], "values": {"formation_energy_eV_per_atom": -2.176, "energy_above_hull_meV_per_atom": 25, "cohesive_energy_eV_per_atom": 4.68, "band_gap_eV": 1.83, "gap_is_direct": true, "least_direct_gap_eV": 1.83, "density_g_per_cm3": 4.65, "volume_Å3_per_atom": 29.13, "magnetic_order": "none", "dimensions_of_bonding": 3, "is_polar": false, "nearest_neighbours_Å": {"La–Se": 2.99, "Na–Se": 3.02, "Sr–Se": 3.08}, "neighbours": {"Na": "6 Se (2 at 3.02 and 4 at 3.09 Å) [NaSe₆ octahedron]", "Sr1": "6 Se (2 at 3.11 and 4 at 3.14 Å) [SrSe₆ octahedron]", "Sr2": "6 Se (2 at 3.08 and 4 at 3.09 Å) [SrSe₆ octahedron]", "La": "6 Se (2 at 2.99 and 4 at 3.05 Å) [LaSe₆ octahedron]", "Se1": "1 Na at 3.02 Å, 2 La at 3.05 Å and 3 Sr (1 at 3.08 and 2 at 3.14 Å)", "Se2": "1 La at 2.99 Å, 3 Sr (2 at 3.09 and 1 at 3.11 Å) and 2 Na at 3.09 Å"}, "lowest_mixture_of_other_formulas": [{"formula": "SrSe", "space_group": "Fm-3m", "share_of_atoms": 0.5, "formation_energy_eV_per_atom": -2.388, "structure_is_from": "the Materials Project"}, {"formula": "NaLaSe2", "space_group": "R-3m", "share_of_atoms": 0.5, "formation_energy_eV_per_atom": -2.013, "structure_is_from": "the Materials Project"}], "energy_above_that_mixture_meV_per_atom": 25}, "structure": {"cell": {"a": 7.48, "b": 4.383, "c": 7.514, "beta": 108.89}, "sites": [["Na", "1a", 0, 0, 0], ["Sr", "1f", 0, 0.5, 0.5], ["Sr", "1g", 0.5, 0, 0.5], ["La", "1e", 0.5, 0.5, 0], ["Se", "2m", 0.255, 0, 0.7595], ["Se", "2n", 0.2556, 0.5, 0.2452]], "relaxed_in": "r²SCAN+rVV10", "before_relaxation": {"source": "a calculated one from the Alexandria database", "space_group": "P2/m", "cell": {"a": 7.558, "b": 4.421, "c": 7.576, "beta": 108.82}, "sites": [["Na", "1a", 0, 0, 0], ["Sr", "1f", 0, 0.5, 0.5], ["Sr", "1g", 0.5, 0, 0.5], ["La", "1e", 0.5, 0.5, 0], ["Se", "2m", 0.2566, 0, 0.7604], ["Se", "2n", 0.2575, 0.5, 0.2452]]}}, "notes_on_the_results": {"notes": ["Through its 6 Se, Na shares edges with 2 Na, 6 Sr and 4 La, and corners with 6 Sr. Through its 6 Se, Sr1 shares edges with 4 Na, 6 Sr and 2 La, and corners with 6 La. Through its 6 Se, Sr2 shares edges with 2 Na, 6 Sr and 4 La, and corners with 6 Na. Through its 6 Se, La shares edges with 4 Na, 6 Sr and 2 La, and corners with 6 Sr.", "The formation energy is relative to bcc Na, fcc Sr (ferromagnetic in r²SCAN+rVV10, unlike the real metal; the moments lower that metal by about 8 meV per Sr atom), double hcp La and trigonal Se.", "No moments survive from a start with parallel spins.", "The band gap is direct, at Γ."], "on_the_method": {"known_error": "On compounds with a large volume per atom in our tests, it missed measured formation enthalpies by 0.06 eV per atom and volumes by 1.7% on average. Its competing phases and elements may have used any of our builds. Put on one zero, their energies agreed within 0.13 meV per atom in nine of ten, but about one magnetic run in fifty ended in another state."}}, "run_times": {"relaxation_and_ground_state": ["The learned potential PET-MAD, first guess at the structure, which DFT may not use (8 atoms): 11 s on 4 vCPUs (AMD EPYC).", "r²SCAN+rVV10 single point, 2 runs (8 atoms): 15 s (48 k-points, spin-polarised) and 19 s (168 k-points) on 4 vCPUs (Intel Xeon).", "r²SCAN+rVV10 relaxation (8 atoms, 48 k-points, 4 steps): 7 s on 16 vCPUs (Intel Xeon).", "r²SCAN+rVV10 single point with band energies (8 atoms, 48 k-points, bands at 108 k-points): 13 s on 16 vCPUs (Intel Xeon).", "r²SCAN+rVV10 single point with band energies (8 atoms, 48 k-points, bands at 31 k-points): 14 s on 4 vCPUs (Intel Xeon).", "Together these used 9.3 vCPU-minutes."]}}